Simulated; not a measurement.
{"formula": "Ag2Hf(PO4)2", "space_group": "P-3", "property": "Bader charges", "method": {"name": "r²SCAN, with Bader's analysis of the density", "program": "our DFT code", "known_error": "In our tests on over 100 crystals, our DFT code's and VASP's mean charges of an element differed by 0.01 e in the median, and by about 0.3 e at most, in perchlorates, where our DFT code's match a calculation with all the electrons."}, "notes": ["A Bader charge is not an oxidation state: in a salt it's usually smaller, and in an alloy it also counts how the atoms share the space.", "Our own script averages the atoms' charges, and gives any maximum of the density on a bond between two like atoms of a non-metal or metalloid to those atoms.", "The values leave out spin–orbit coupling.", "The remaining notes are on the crystal's structure and ground state.", "r²SCAN puts Cu's and Ag's filled d levels too high, so such a compound's gap is typically 0.8 to 1.5 eV too narrow, and can close."], "values": {"mean_charges_e": {"Ag": 0.76, "Hf": 2.84, "P": 3.89, "O": -1.52}, "mean_basin_volumes_Å3": {"Ag": 21.3, "Hf": 9.9, "P": 2.7, "O": 14.9}}, "structure": {"cell": {"a": 5.025, "c": 8.416}, "sites": [["Ag", "2d", "1/3", "2/3", 0.3482], ["Hf", "1a", 0, 0, 0], ["P", "2d", "1/3", "2/3", 0.7901], ["O", "2d", "1/3", "2/3", 0.6119], ["O", "6g", 0.0652, 0.3614, 0.8556]], "relaxed_in": "r²SCAN", "starting_structure": "a calculated one, made by putting other elements into a structure from the Materials Project or the Crystallography Open Database and relaxing it with the learned potential PET-OMat"}, "ground_state": {"method": "r²SCAN", "program": "our DFT code", "energy_above_hull_meV_per_atom": 51, "magnetic_order": "none"}, "notes_on_the_results": {"notes": ["The basins leave out 4% of the cell, where the density is under 0.001 electrons per bohr³."]}, "run_times": {"this_property": ["Our DFT code, r²SCAN single point with Bader charges (13 atoms, 243 k-points): 23 s on 4 vCPUs (AMD EPYC)."]}}